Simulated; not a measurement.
{"formula": "Ba2AmSbO6", "space_group": "R-3", "property": "magnetic ground state among collinear orders", "method": {"name": "r²SCAN", "program": "dft", "known_error": "On compounds of Ce, Yb and the actinides in our tests, it told rightly whether a magnet has a net moment or is an antiferromagnet in 29 of 41, and gave moments to 30 of 43 that have no magnetic order."}, "notes": ["The moments are spins alone, and a site's is that within a sphere whose radius is about 0.4 of its atom's shortest bond.", "The values with spin–orbit coupling rest on a further run, with no atom moved and the spins started along c. All the others leave it out.", "Nearly all the compounds of Am from which the hull is built are copies of like elements' compounds, so a missing competing phase is likelier than usual.", "A partly filled 5f shell has several states in r²SCAN, and a calculation can end in one that is up to 0.1 eV per atom above the lowest, with another gap and another ranking of the magnetic orders. In our tests against measurement, r²SCAN bound trivalent americium too weakly, by about 0.8 eV for each Am atom, and tetravalent by 0.4. So it can make americium divalent where it really isn't.", "The moments on americium are the spins alone, without the orbital moment. In trivalent americium, the usual kind, the orbital moment cancels the spin, so americium may really have no moment.", "r²SCAN puts the filled 5f levels of americium too high and the empty ones too low, so the real gap may be much wider than r²SCAN's, as it was by 1.5 to 2 eV in our tests of three dioxides.", "The ground state's two gaps alone don't show whether spin–orbit coupling has inverted the bands.", "With spin–orbit coupling a gap in r²SCAN is usually too narrow, unless the bands are inverted, so it needn't be nearer the real one than the gap without."], "caution": "Some of these results are doubtful; see the notes after them.", "values": {"magnetic_order": "ferromagnetic", "kind_of_order_is_decided_in_this_method": true, "net_moment_μB_per_formula_unit": 6.0, "magnetisation_T": 0.45, "site_moments_μB": {"Am": 5.36}, "with_spin_orbit": {"sizes_of_spin_moments_μB": {"Am": 5.16}, "net_spin_moment_μB_per_formula_unit": 5.82}, "without_it_on_the_same_k_points": {"sizes_of_spin_moments_μB": {"Am": 5.36}, "net_spin_moment_μB_per_formula_unit": 6.0}}, "structure": {"cell": {"a": 6.087, "c": 14.668}, "sites": [["Ba", "6c", 0, 0, 0.2513], ["Am", "3a", 0, 0, 0], ["Sb", "3b", 0, 0, 0.5], ["O", "18f", 0.0266, 0.4715, 0.245]], "relaxed_in": "r²SCAN", "starting_structure": "a guess, made by putting other elements into another crystal's structure, with its cell estimated from like compounds, by learned potentials and a fit to DFT's volumes"}, "ground_state": {"method": "r²SCAN", "program": "dft", "energy_above_hull_meV_per_atom": 0}, "notes_on_the_results": {"notes": ["By their coarse meshes of k-points, the list's energies can be several meV off.", "This is the lowest state found from five collinear starts. The list's distances and energies, per Am, are from rougher runs with fewer k-points, on the structure relaxed from parallel spins. With the full k-points, and relaxed only where that promised a gain, the best other state lies 1.0 meV per Am higher."]}}